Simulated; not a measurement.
{"formula": "YNi4Cd", "space_group": "F-43m", "property": "magnetic ordering temperature, exchange couplings and magnons", "method": {"name": "r²SCAN linear response, with a classical Monte Carlo", "program": "The DFT code and UppASD 6.0.2"}, "notes": ["The spins are turned slightly, with all the electrons free to relax, and the energy is mapped on E = −Σ J e·e over pairs of unit vectors, so a positive J favours parallel spins.", "The Curie–Weiss temperature is much rougher than an ordering temperature, and can have the wrong sign where couplings compete.", "A coupling's neighbours are the number of such pairs that an atom of its first site has, on average."], "caution": "Some of these results are doubtful; see the notes after them.", "values": {"curie_temperature_K": 50, "mean_field_temperature_K": 70, "curie_weiss_temperature_K": 70, "model_keeps_the_order": true, "magnon_bandwidth_meV": 333, "mean_spins_with_what_they_induce_μB": {"Ni": 0.17}, "chief_couplings": [{"pair": "Ni–Ni", "distance_Å": 2.44, "neighbours": 3, "J_meV": 2.73}, {"pair": "Ni–Ni", "distance_Å": 2.49, "neighbours": 3, "J_meV": 2.32}, {"pair": "Ni–Ni", "distance_Å": 4.27, "neighbours": 12, "J_meV": 0.3}, {"pair": "Ni–Ni", "distance_Å": 4.93, "neighbours": 6, "J_meV": -0.23}, {"pair": "Ni–Ni", "distance_Å": 4.93, "neighbours": 6, "J_meV": 0.02}, {"pair": "Ni–Ni", "distance_Å": 6.5, "neighbours": 12, "J_meV": 0.14}, {"pair": "Ni–Ni", "distance_Å": 7.37, "neighbours": 3, "J_meV": -0.33}, {"pair": "Ni–Ni", "distance_Å": 7.42, "neighbours": 3, "J_meV": -0.3}]}, "structure": {"cell": {"a": 6.97}, "sites": [["Y", "4a", 0, 0, 0], ["Ni", "16e", 0.6238, 0.6238, 0.6238], ["Cd", "4c", 0.25, 0.25, 0.25]], "relaxed_in": "r²SCAN", "starting_structure": "a calculated one from the Open Quantum Materials Database"}, "ground_state": {"method": "r²SCAN", "program": "dft", "energy_above_hull_meV_per_atom": 0, "magnetic_order": "ferromagnetic", "kind_of_order_is_decided_in_this_method": false}, "notes_on_the_results": {"notes": ["No d or f shell in it has a moment of over 0.25 μB, so the model takes the atoms with the largest moments for its spins. Such moments needn't act as rigid spins, so its temperatures may be far off.", "In this calculation it is a metal.", "All of one atom's couplings add up to: Ni +18.0 meV. The model fades them out between 12 and 24 Å, and each sum is of the faded ones, though the chief couplings are given whole.", "In the model this order is stable against every small turn, so no spiral, canting or other order lies lower.", "Moments this small change their size as they turn, which the model leaves out, so the temperatures may be wrong by a factor of two or more. Couplings that oppose this order cancel 30% of those that favour it. The Monte Carlo's figure is sensitive to errors in that share.", "The magnons are from linear spin-wave theory without anisotropy, and the stiffness D of ħω = Dq² is 304 meV Å². That is an exchange stiffness A of 0.95 pJ/m. But the long waves depend too much on distant couplings for that to be given as a value. The higher magnons would be broadened by the electrons' spin flips. The model holds these small moments at a fixed size, so its magnons may be far off.", "The response is on a k-mesh of 1,024 points, with a smearing of 0.1 eV.", "A metal's distant couplings converge slowly. In our test on 142 metals of up to 16 atoms, by the force theorem, a k-mesh 1.5 times as fine, with the couplings faded out by 36 Å, changed the mean-field temperature by a median 1%. It changed those stiffnesses and magnon speeds that we would give as values by a median 3%, and one in ten by over 14%, and it reversed the order's stability against small turns in 9 of the metals.", "The remaining notes are on the crystal's structure and ground state.", "The magnetic order is undecided, since the lowest states are too close to rank with confidence. DFT often gives a metal weak moments that the real one lacks, so this one's may not be real."]}, "run_times": {"this_property": ["r²SCAN single point (6 atoms, 6×6×6 k-mesh, spin-polarised, light settings): 7 s on 4 vCPUs (AMD EPYC).", "r²SCAN single point with exchange couplings (6 atoms, 1,024 k-points, spin-polarised): 5.9 min on 8 vCPUs (Intel Xeon).", "UppASD, classical Heisenberg Monte Carlo temperature scan with the model's ground state and spin waves (4 spins and 5,416 couplings per cell, supercells of some thousands of spins): 7.5 min on 4 vCPUs (AMD EPYC).", "Together these used 77 vCPU-minutes."]}}